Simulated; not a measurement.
{"material": "amorphous SiO₂/largely crystalline HfO₂ with an oxide layer of 50% P and 50% Zr", "family": "dipole layers between amorphous silica and largely crystalline hafnia", "design": {"dopant": "Zr", "codopant": "P", "share": 50}, "added_cations_1e14_per_cm2": {"P": 3.63, "Zr": 3.63}, "method": "Learned potentials made this structure. NEP89 quenched the two films, and PET-MAD relaxed them, and then, with every mass set to 25 u, melted the middle of the stack at 5000 K, held it at 3200 K for 4.5 ps, cooled it to 1400 K in 9 ps and then to 100 K, and relaxed it. r²SCAN at 500 eV (PAW, Γ point, dipole correction) then relaxed it for up to 12 steps, towards 0.12 eV/Å. Atoms tagged 0 stayed where the potentials put them, and those tagged 2 moved as one body. The undoped stacks' and crystalline oxides' values were calculated beforehand in the DFT code, with the same PAW files. A threshold shift is the vacuum step of a blank, which is the same stack with a layer of HfO₂, less this stack's. In trials with P alone, no chain of bonds joined the silica to the hafnia in 3 of 16 cells. The shift of such a cell is that of two separate faces with the oxide between them, and not of a bonded gate stack.", "check_against_measurements": "This method missed its check: for six elements, differences between mean shifts were 0.32 V off, where 0.25 was allowed and predicting no change gives 0.44. That supports a large change's direction, and not its size. The other quantities are unchecked. No measured shift was compared for P. No measured shift was compared for Zr.", "limits": "There is no silicon channel, gate metal or fixed charge, and the layer was put at the interface by hand. The potentials have no explicit long-range electrostatics. PET-MAD's energies favour large dipoles more than r²SCAN's do, so it probably exaggerates differences between layers. The slab's free faces can set its gap. The melt's height is fixed by an assumed volume for each oxide, which the added thickness mostly repeats.", "note": "This is one small glass. Its step scatters from glass to glass by 0.6 to 1.2 V, depending on the layer, so only the mean of many is a prediction. A state's shares are as the DFT code divides it among the atoms, and another division would give other shares.", "zero_of_the_shifts": "The blank only adds HfO₂ to HfO₂, which should shift nothing, yet its vacuum step lies 0.26 ± 0.05 V from that of the stack with no layer, for an unknown cause. So the zero of these shifts is unsure by about that much, and those from the blank were mostly more negative than the measured ones.", "threshold_shift_of_all_cells_V": {"mean": -0.347, "standard_error": 0.082, "cells": 127, "mean_from_the_stack_with_no_layer": -0.082}, "r2SCAN": {"vacuum_step_hafnia_less_silica_eV": -0.829, "slab_gap_eV": 4.124, "highest_filled_state_shares": {"Si": 0.0, "O": 0.94, "Hf": 0.05, "Zr": 0.01, "P": 0.0}, "lowest_empty_state_shares": {"Si": 0.0, "O": 0.3, "Hf": 0.05, "Zr": 0.65, "P": 0.0}, "threshold_shift_V": -0.564, "largest_force_left_eV_per_angstrom": 0.97, "dopants": {"P": {"effective_coordination_number": 3.92, "oxygen_bond_angstrom": 1.534, "share_of_its_oxygens_on_Si": 0.4, "share_of_its_oxygens_on_Hf": 0.2}, "Zr": {"effective_coordination_number": 5.31, "oxygen_bond_angstrom": 2.09, "share_of_its_oxygens_on_Si": 0.06, "share_of_its_oxygens_on_Hf": 0.67}}, "Si_O_Si_bridges": 44, "oxygens_on_one_Si": 8, "O_O_bonds": 0}, "structure_from_the_learned_potentials": {"cell_angstrom": [10.5, 10.5, 30.0], "elements": "Si O O O O O O O O O Si Si O Si O O O O O Si O O Si Si Si O O Si O O O O O Si Si Si Si O O O Si O Si O O Si O Si O O O O O O O Si Si O O Si O Si Si O O Si O O O O O Si Hf Hf O Hf Hf O O O Hf O Hf O O O O O O O O O O O Hf Hf O O O O O O O O O O O Hf O O O Hf O Hf Hf O Hf O O Hf O Hf Hf O O Hf O O Hf O O Hf Hf O Hf O O O Hf O Hf O O Hf Zr Zr Zr P O O O O P O P O Zr O O O O O O O O O O O O P", "tags": "01001000000011111010000110011010001111010101011010101011001001100001111011121212221222222221112211222112122112121211121212221112211121211112122111111111111111111111111111", "positions_angstrom": [[1.001, 0.464, 6.365], [0.863, 9.157, 10.02], [0.733, 9.462, 5.738], [10.414, 1.648, 6.024], [4.184, 10.316, 13.095], [9.079, 9.995, 8.702], [3.467, 5.588, 7.577], [7.79, 6.24, 5.377], [2.524, 7.428, 5.752], [0.857, 7.606, 7.69], [3.625, 1.691, 6.829], [9.263, 5.832, 5.96], [0.703, 2.485, 12.377], [5.281, 9.308, 13.769], [5.479, 3.924, 11.214], [7.65, 3.981, 12.394], [7.325, 6.591, 11.685], [1.061, 4.887, 7.927], [0.311, 10.396, 12.723], [0.24, 6.236, 8.32], [2.949, 3.075, 7.315], [9.174, 3.035, 8.057], [0.988, 7.881, 6.088], [8.126, 5.231, 11.478], [1.796, 3.619, 12.725], [4.939, 6.402, 5.429], [7.831, 2.153, 5.999], [0.833, 1.018, 11.697], [10.433, 6.096, 9.886], [4.55, 7.909, 7.509], [4.656, 1.938, 10.162], [6.599, 3.22, 8.057], [0.977, 0.293, 7.971], [2.572, 4.368, 8.19], [6.74, 2.936, 11.584], [0.072, 10.353, 9.217], [0.363, 5.97, 11.432], [7.457, 9.04, 10.569], [10.41, 6.859, 5.367], [5.752, 8.386, 12.505], [3.802, 6.824, 6.544], [7.556, 2.371, 10.289], [9.294, 2.764, 6.433], [8.084, 4.774, 9.891], [5.089, 1.95, 6.161], [6.491, 7.852, 11.152], [3.066, 4.044, 9.718], [7.906, 3.385, 9.034], [2.402, 0.785, 11.333], [3.947, 0.714, 8.062], [6.438, 10.367, 14.296], [9.305, 6.053, 7.584], [10.485, 1.033, 10.321], [6.349, 5.993, 7.539], [1.528, 5.002, 11.965], [4.042, 3.305, 10.778], [7.565, 9.588, 9.033], [6.233, 4.165, 5.602], [0.739, 7.497, 11.848], [6.339, 5.727, 5.932], [6.504, 0.295, 8.807], [4.968, 0.608, 9.297], [3.522, 10.17, 11.642], [2.498, 0.951, 5.917], [7.126, 8.416, 8.014], [6.422, 2.822, 6.47], [9.533, 4.225, 5.707], [9.554, 5.486, 12.176], [5.646, 7.306, 9.862], [3.257, 3.172, 12.209], [4.538, 9.982, 10.39], [5.906, 7.376, 8.244], [1.833, 2.886, 20.496], [8.755, 2.836, 20.592], [7.051, 7.457, 16.969], [8.814, 7.05, 24.204], [5.206, 8.181, 20.48], [1.81, 8.304, 22.62], [3.56, 6.926, 20.727], [1.813, 0.329, 22.814], [3.563, 9.716, 23.103], [5.312, 8.304, 22.622], [5.756, 2.551, 17.05], [0.066, 5.9, 24.628], [3.562, 3.093, 24.575], [8.813, 5.577, 22.818], [0.063, 8.34, 24.576], [5.311, 3.053, 22.618], [7.059, 3.092, 24.574], [7.062, 8.342, 24.579], [3.564, 0.653, 24.628], [3.61, 9.482, 20.931], [4.976, 1.476, 18.6], [5.639, 6.531, 19.4], [3.563, 4.465, 23.103], [0.063, 9.714, 23.106], [1.851, 4.24, 19.005], [8.417, 6.578, 19.429], [0.063, 3.091, 24.573], [7.062, 0.652, 24.633], [1.813, 3.054, 22.618], [7.049, 8.984, 20.897], [0.07, 4.233, 20.952], [3.564, 5.902, 24.631], [1.881, 6.684, 18.933], [8.812, 8.304, 22.622], [5.315, 0.328, 22.814], [0.203, 0.241, 19.229], [3.611, 4.184, 20.915], [5.312, 5.579, 22.815], [2.347, 7.085, 9.907], [7.062, 9.715, 23.108], [0.096, 6.939, 20.65], [1.814, 7.049, 24.202], [5.295, 2.685, 20.425], [0.234, 4.261, 16.519], [5.114, 7.816, 16.992], [8.812, 0.328, 22.819], [1.963, 0.664, 14.884], [5.313, 1.8, 24.202], [7.079, 4.32, 20.805], [8.813, 1.8, 24.203], [5.312, 7.05, 24.204], [7.061, 5.903, 24.628], [3.613, 1.63, 20.767], [3.474, 0.226, 19.189], [4.756, 9.005, 18.608], [0.063, 0.652, 24.629], [1.814, 1.801, 24.202], [9.229, 9.222, 18.754], [0.025, 9.484, 20.996], [1.827, 8.032, 20.484], [7.061, 4.466, 23.103], [9.029, 3.91, 18.824], [0.064, 4.465, 23.103], [9.933, 1.344, 17.764], [1.85, 1.45, 19.068], [1.761, 9.424, 19.053], [8.911, 8.192, 20.522], [1.816, 5.579, 22.812], [0.182, 5.55, 19.134], [3.559, 8.343, 24.574], [8.812, 3.054, 22.62], [3.566, 5.525, 19.191], [10.354, 0.244, 14.601], [7.059, 5.186, 18.897], [8.868, 2.81, 17.043], [7.04, 1.273, 13.998], [7.11, 1.769, 20.494], [8.536, 1.015, 13.933], [4.856, 8.511, 15.091], [10.394, 1.673, 20.619], [2.864, 1.189, 16.01], [7.374, 1.551, 17.323], [0.947, 3.282, 15.653], [10.318, 2.292, 15.247], [8.967, 8.06, 17.127], [4.224, 1.805, 15.713], [9.735, 9.232, 15.632], [6.478, 1.65, 12.57], [2.722, 8.769, 11.73], [10.076, 6.572, 17.454], [7.136, 4.134, 17.082], [2.032, 2.526, 16.493], [4.113, 6.213, 17.306], [1.674, 3.826, 14.376], [2.975, 0.153, 17.085], [5.204, 3.953, 18.755], [6.673, 2.348, 14.977], [1.724, 8.091, 10.774]]}, "structure_after_r2SCAN": {"cell_angstrom": [10.5, 10.5, 30.0], "elements": "Si O O O O O O O O O Si Si O Si O O O O O Si O O Si Si Si O O Si O O O O O Si Si Si Si O O O Si O Si O O Si O Si O O O O O O O Si Si O O Si O Si Si O O Si O O O O O Si Hf Hf O Hf Hf O O O Hf O Hf O O O O O O O O O O O Hf Hf O O O O O O O O O O O Hf O O O Hf O Hf Hf O Hf O O Hf O Hf Hf O O Hf O O Hf O O Hf Hf O Hf O O O Hf O Hf O O Hf Zr Zr Zr P O O O O P O P O Zr O O O O O O O O O O O O P", "tags": "01001000000011111010000110011010001111010101011010101011001001100001111011121212221222222221112211222112122112121211121212221112211121211112122111111111111111111111111111", "positions_angstrom": [[1.001, 0.464, 6.365], [0.812, 9.247, 10.042], [0.733, 9.462, 5.738], [10.414, 1.648, 6.024], [4.275, 10.462, 12.932], [9.079, 9.995, 8.702], [3.467, 5.588, 7.577], [7.79, 6.24, 5.377], [2.524, 7.428, 5.752], [0.857, 7.606, 7.69], [3.625, 1.691, 6.829], [9.263, 5.832, 5.96], [0.759, 2.774, 12.044], [5.243, 9.348, 13.602], [5.553, 3.971, 11.147], [7.702, 3.994, 12.402], [7.41, 6.596, 11.682], [1.061, 4.887, 7.927], [0.382, 10.645, 12.661], [0.24, 6.236, 8.32], [2.949, 3.075, 7.315], [9.174, 3.035, 8.057], [0.988, 7.881, 6.088], [8.208, 5.229, 11.478], [1.872, 3.822, 12.53], [4.939, 6.402, 5.429], [7.831, 2.153, 5.999], [0.855, 1.215, 11.589], [10.42, 6.198, 9.873], [4.55, 7.909, 7.509], [4.731, 1.946, 10.161], [6.599, 3.22, 8.057], [0.977, 0.293, 7.971], [2.572, 4.368, 8.19], [6.777, 2.969, 11.582], [0.047, 10.42, 9.216], [0.401, 6.082, 11.4], [7.474, 9.028, 10.558], [10.41, 6.859, 5.367], [5.73, 8.366, 12.414], [3.802, 6.824, 6.544], [7.579, 2.367, 10.297], [9.294, 2.764, 6.433], [8.13, 4.764, 9.894], [5.089, 1.95, 6.161], [6.533, 7.82, 11.124], [3.112, 4.042, 9.688], [7.906, 3.385, 9.034], [2.422, 0.94, 11.172], [3.947, 0.714, 8.062], [6.472, 10.298, 14.197], [9.305, 6.053, 7.584], [10.464, 1.16, 10.228], [6.349, 5.993, 7.539], [1.691, 5.226, 11.786], [4.118, 3.334, 10.736], [7.565, 9.588, 9.033], [6.233, 4.165, 5.602], [0.659, 7.619, 11.858], [6.339, 5.727, 5.932], [6.504, 0.295, 8.807], [4.972, 0.608, 9.285], [3.479, 10.293, 11.556], [2.498, 0.951, 5.917], [7.126, 8.416, 8.014], [6.422, 2.822, 6.47], [9.533, 4.225, 5.707], [9.651, 5.464, 12.159], [5.681, 7.257, 9.855], [3.347, 3.287, 12.17], [4.479, 9.963, 10.317], [5.906, 7.376, 8.244], [1.558, 2.962, 19.916], [8.383, 2.941, 19.968], [6.855, 7.189, 16.51], [8.593, 7.18, 23.616], [4.991, 8.297, 19.926], [1.59, 8.435, 22.031], [3.356, 7.046, 20.178], [1.593, 0.46, 22.226], [3.342, 9.847, 22.515], [5.092, 8.435, 22.033], [5.744, 2.64, 16.794], [-0.155, 6.031, 24.039], [3.342, 3.224, 23.986], [8.592, 5.708, 22.229], [-0.158, 8.47, 23.988], [5.091, 3.184, 22.03], [6.838, 3.223, 23.985], [6.842, 8.473, 23.991], [3.344, 0.784, 24.04], [3.377, 9.596, 20.362], [4.862, 1.526, 18.198], [5.413, 6.692, 18.743], [3.343, 4.596, 22.515], [-0.158, 9.845, 22.517], [1.662, 4.335, 18.486], [8.226, 6.752, 18.853], [-0.157, 3.222, 23.984], [6.841, 0.783, 24.044], [1.593, 3.185, 22.03], [6.836, 9.1, 20.314], [-0.157, 4.302, 20.382], [3.343, 6.033, 24.042], [1.682, 6.787, 18.399], [8.592, 8.435, 22.033], [5.094, 0.459, 22.225], [-0.033, 0.307, 18.45], [3.426, 4.295, 20.345], [5.091, 5.71, 22.226], [2.353, 7.241, 9.976], [6.842, 9.846, 22.519], [-0.119, 7.071, 20.097], [1.594, 7.18, 23.613], [5.054, 2.807, 19.943], [0.119, 4.303, 16.248], [4.938, 7.727, 16.652], [8.591, 0.459, 22.23], [2.054, 0.98, 14.381], [5.093, 1.931, 23.613], [6.874, 4.473, 20.151], [8.592, 1.931, 23.615], [5.092, 7.181, 23.615], [6.841, 6.034, 24.039], [3.334, 1.754, 20.219], [3.26, 0.339, 18.66], [4.556, 9.118, 18.088], [-0.157, 0.783, 24.04], [1.594, 1.932, 23.613], [8.978, 9.316, 18.138], [-0.168, 9.639, 20.362], [1.606, 8.165, 19.904], [6.841, 4.596, 22.515], [8.878, 4.135, 18.226], [-0.157, 4.596, 22.514], [9.902, 1.104, 16.622], [1.61, 1.541, 18.469], [1.549, 9.523, 18.413], [8.712, 8.355, 19.949], [1.595, 5.71, 22.223], [-0.02, 5.637, 18.618], [3.338, 8.474, 23.985], [8.592, 3.185, 22.031], [3.332, 5.627, 18.67], [10.374, 0.346, 14.596], [6.913, 5.392, 18.198], [8.759, 2.993, 16.473], [7.184, 1.135, 13.872], [6.783, 1.86, 20.303], [8.616, 0.857, 13.539], [4.673, 8.565, 14.852], [10.006, 1.781, 19.735], [2.896, 1.452, 15.55], [7.489, 2.047, 17.742], [0.884, 3.46, 15.273], [10.288, 2.594, 14.639], [8.745, 8.004, 16.6], [4.273, 2.09, 15.335], [9.633, 9.166, 15.222], [6.42, 1.752, 12.636], [2.622, 8.947, 11.801], [9.936, 6.607, 16.91], [7.04, 4.279, 16.414], [1.999, 2.709, 16.088], [3.819, 6.19, 16.76], [1.682, 4.161, 14.136], [2.974, 0.354, 16.564], [5.104, 4.045, 18.176], [7.107, 2.07, 15.098], [1.677, 8.224, 10.825]]}, "run_times": ["melt and quench of 2 cells with the learned potential PET-MAD, 64 runs (170 atoms): 2,089 to 5,265 s each on 4 vCPUs (AMD EPYC, Intel Xeon).", "r²SCAN relaxation, 128 runs (170 atoms): 126 to 1,198 s each on 16 vCPUs (AMD EPYC, Intel Xeon).", "HSE06 single point, 4 runs (170 atoms): 763 to 935 s each on 16 vCPUs (Intel Xeon)."]}